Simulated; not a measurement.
{"formula": "Mg5Ir6Si", "space_group": "Immm", "property": "band gap", "method": {"name": "HSE06, without phonons or spin–orbit coupling", "program": "dft", "known_error": "In our tests HSE06 closed several narrow gaps, of up to 0.3 eV, and an optical one of 0.75 eV. A zero can also be false where the real crystal has a lower symmetry."}, "structure": {"cell": {"a": 4.314, "b": 6.161, "c": 12.906}, "sites": [["Mg", "2a", 0, 0, 0], ["Mg", "4i", 0, 0, 0.3238], ["Mg", "4j", 0.5, 0, 0.1645], ["Ir", "4h", 0, 0.2286, 0.5], ["Ir", "8l", 0, 0.2612, 0.1587], ["Si", "2d", 0.5, 0, 0.5]], "relaxed_in": "r²SCAN", "starting_structure": "a guess, made by putting other elements into another crystal's structure, and relaxing or resizing it with learned potentials"}, "values": {"band_gap_eV": 0.0, "band_gap_with_spin_orbit_eV": null}, "ground_state": {"method": "r²SCAN", "program": "dft", "energy_above_hull_meV_per_atom": 31, "band_gap_eV": 0.0, "band_gap_with_spin_orbit_eV": 0.0, "magnetic_order": "none"}, "notes_on_the_results": {"notes": ["HSE06 with spin–orbit coupling wasn't run, since so plain a metal would have no gap with it either.", "The remaining notes are on the crystal's structure and ground state.", "Spin–orbit coupling takes the ground state's density of states at the Fermi level from 0.39 to 0.51 per eV per atom."]}, "run_times": {"this_property": ["HSE06 single point with band energies (12 atoms, 135 k-points, bands at 9 k-points): 32 s on 16 vCPUs (AMD EPYC)."]}}